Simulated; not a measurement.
{"title": "an adsorbed WF₂ taking F from the terrace, and leaving as WF₃, on W(110) with 4 F on the cell's terrace", "sort": "a metal adatom's uptake of a ligand, and its desorption", "process": "chemical etching, by neutral molecules or atoms in a vacuum, with no ions, light or solvent", "equation": "*WF₂ + *F → WF₃(g)", "notation": "A star marks an atom or group that is bound to the metal, and (g) one molecule in the gas. The adatom is written with every ligand that touches it, whether or not that also touches the terrace.", "surface": "W(110), with one W adatom as *WF₂, and 4 further F on the terrace in each cell (3.5 per nm²). A learned potential relaxed 240 arrangements, and DFT 3 of the lowest that have just those ligands on the adatom, a further F near it and a whole terrace. The lowest that kept those ligands and the terrace in DFT began the search for paths. But the energies count from a form that r²SCAN+rVV10 puts about 0.11 eV lower. It came from a later check, which compared the minima that DFT had already met with any new ones that a learned potential proposed and DFT relaxed, with the further F at any distance. Another may be lower still.", "series": [{"series": "A metal's adatom takes a ligand from the terrace and desorbs (the element that it takes: F; the atoms of that element that it already has: 2; its other ligands, which are O atoms: 0; the atoms of that element on the cell's terrace: 4)", "what_changes": "the metal and its face", "here": "W on W(110)"}, {"series": "A metal's adatom takes a ligand from the terrace and desorbs (the metal and its face: W on W(110); the atoms of that element that it already has: 2; its other ligands, which are O atoms: 0; the atoms of that element on the cell's terrace: 4)", "what_changes": "the element that it takes", "here": "F"}, {"series": "A metal's adatom takes a ligand from the terrace and desorbs (the metal and its face: W on W(110); the element that it takes: F; its other ligands, which are O atoms: 0; the atoms of that element on the cell's terrace: 4)", "what_changes": "the atoms of that element that it already has", "here": 2}, {"series": "A metal's adatom takes a ligand from the terrace and desorbs (the metal and its face: W on W(110); the element that it takes: F; the atoms of that element that it already has: 2; the atoms of that element on the cell's terrace: 4)", "what_changes": "its other ligands, which are O atoms", "here": 0}, {"series": "A metal's adatom takes a ligand from the terrace and desorbs (the metal and its face: W on W(110); the element that it takes: F; the atoms of that element that it already has: 2; its other ligands, which are O atoms: 0)", "what_changes": "the atoms of that element on the cell's terrace", "here": 4}], "method": {"slab": "The slab was cut from the bulk crystal, with 4 atomic layers. The lowest 2 are held at the bulk's places. For this record DFT relaxed all but the 32 held atoms of the slab's 71 (W₆₅F₆), in a periodic cell of 10.95 by 10.95 Å at 109° (1.13 nm²) that is 22.5 Å high.", "dft": "Plane-wave PAW DFT, with a cutoff of 570 eV (around which the plane waves fade out), a 3×3 mesh of k-points centred on Γ, Gaussian smearing of 0.2 eV and a dipole correction. Each gas is one molecule in a box, at the same cutoff. Structures were converged on r²SCAN+rVV10's own forces, to 0.03 eV/Å unless a doubt says otherwise, by our optimiser, in which a learned potential only chooses the next point. Each energy is then a single point with a search for lower electronic states, magnetic ones included. The values in rev-vdW-DF2 and RPBE are such single points on r²SCAN+rVV10's structures, and not those methods' own minima or saddles. RPBE has no dispersion term, so can put a state that dispersion binds, as it does a large adsorbed molecule, far too high.", "search": "Paths were searched with the potential PET-MAD (PET-MAD-S 1.6, learned from r²SCAN without spin), with D3(BJ) added. From 4 choices of reacting atoms it relaxed 409 poses with the bonds half made, tried to climb from 54 of them to saddles, and drove the bonds from 40 other starts, and found 38 paths, repeats included. The choices were of these sorts: with F pulled along the terrace; with F pulled off the terrace. 4 of the lowest paths were then tried in DFT. Each saddle has a negative curvature in DFT, and was followed down on both sides. A lower path, or another reaction altogether, may exist. Beside those counts, a second search from 69 new starts, with another learned potential, offered DFT two further paths. A further search with the first potential set a terrace's F down all around the group, and pulled it in from 5 places where it came to rest. That gave no path, or none that looked clearly better, for DFT to follow. The path from those searches leaves out a move of over 1 Å on the terrace. So a learned potential tried 261 hops, turns and uptakes, in search of a whole route, with any minima that the terrace's symmetry or an exchange of like atoms relates taken as one. DFT sized 1 route, by a few steps of relaxation at new minima, and across the proposed modes of new saddles. The record gives the best that DFT then followed, with each saddle converged and followed down on both sides. Not every saddle's vibrations were calculated, and at those without, only a few directions were tested for a second negative curvature.", "zero_point_terms": "They are harmonic, from the vibrations of 8 atoms at and around the reacting bonds, with all the others held.", "warnings": "The optimiser's points go through the program's interface for dynamics, which can warn of a trajectory's energy whenever the search jumps to an unrelated structure. A real change of electronic state at a given structure shows against its single point, and is then listed as a doubt."}, "known_errors": ["This sort of step hasn't been checked against measurements. In a related check of 14 measured bonds of H, O, Cl and I atoms to metals, r²SCAN+rVV10 overbound by a mean 12% (28% in the four with a halogen), where RPBE erred by 5%.", "In 25 such steps whose site and path were searched again, from other seeds and harder, the barrier moved by a mean 0.09 eV (16%). It fell by 0.1 to 0.2 eV in four, and rose by 0.1 to 0.5 eV in six. ", "Energies are electronic ones, extrapolated to no smearing, with no zero-point, thermal or entropy terms and no spin–orbit coupling. They hold for this slab and coverage, and the slab's size wasn't varied for this case.", "The adatom stands for one that a step edge, an ion or earlier etching has supplied, and the cost of making it isn't included. Real metals often etch through a thicker reacted layer, or as dimers and trimers, which weren't calculated."], "doubts": ["The leaving molecule has an open shell, for which semilocal DFT without spin–orbit coupling is less sure. That bears only on the energies to the gas.", "Some of these results are doubtful; see the notes after them."], "reacting_bonds": {"mechanism_searched": "The adatom binds one more F, which may also stay bound to the terrace. The path ends at the adsorbed WF₃, if that has a minimum, and the desorption is then given only as an energy.", "bonds_to_form": ["W65–F68"], "bonds_free_to_break_or_stay": ["W57–F68", "W61–F68", "W62–F68"]}, "outcome": "7 saddles were found on the path. The step's largest rise is from the surface before the step to the products apart. At the path's end the new ligand is on 1 terrace atom.", "values": [{"quantity": "barrier", "definition": "The energy of saddle 7 less that of the surface before the step. It's the path's largest rise from a minimum to a later saddle. Each method takes its own largest such value, among the sound states that it calculated, so in RPBE it's from the surface before the step to saddle 4.", "eV": {"r²SCAN+rVV10": 0.75, "rev-vdW-DF2": 0.76, "RPBE": 0.6}, "agreement": "The slab's 2 methods with dispersion span 0.01 eV, or 1% of r²SCAN+rVV10's value.", "zero_point_term_to_add_eV": {"r²SCAN+rVV10": 0.0}}, {"quantity": "reverse barrier", "definition": "The energy of saddle 7 less that of the path's end. It's the largest such rise on the way back from the path's end, from a minimum that has the new bond, and before any clearly lower one that lacks it. Each method takes its own largest such value, among the sound states that it calculated, so in RPBE it's from the path's end to saddle 4.", "eV": {"r²SCAN+rVV10": 0.66, "rev-vdW-DF2": 0.62, "RPBE": 0.69}, "agreement": "The slab's 2 methods with dispersion span 0.04 eV, or 6% of r²SCAN+rVV10's value.", "zero_point_term_to_add_eV": {"r²SCAN+rVV10": -0.02}}, {"quantity": "largest rise", "definition": "Each method's own largest rise from one state to a later one, between the reactants and the products, among the states that it calculated. In r²SCAN+rVV10 it's from the surface before the step to the products apart.", "eV": {"r²SCAN+rVV10": 5.84, "rev-vdW-DF2": 5.61, "RPBE": 4.17}, "agreement": "The slab's 2 methods with dispersion span 0.23 eV, or 4% of r²SCAN+rVV10's value.", "zero_point_term_to_add_eV": {"r²SCAN+rVV10": -0.04}}, {"quantity": "reaction energy", "definition": "The energy of the products apart less that of the surface before the step. It's negative where the step releases energy. The surface after is the lowest of 3 relaxed forms.", "eV": {"r²SCAN+rVV10": 5.84, "rev-vdW-DF2": 5.61, "RPBE": 4.09}, "agreement": "The slab's 2 methods with dispersion agree on the sign, and span 0.23 eV, or 4% of r²SCAN+rVV10's value. RPBE, without dispersion, has the same sign as r²SCAN+rVV10.", "zero_point_term_to_add_eV": {"r²SCAN+rVV10": -0.04}}, {"quantity": "reaction energy before anything leaves", "definition": "The energy of the path's end less that of the surface before the step. The path's end may not be the adsorbed product's lowest form.", "eV": {"r²SCAN+rVV10": 0.09, "rev-vdW-DF2": 0.13, "RPBE": -0.08}, "agreement": "The slab's 2 methods with dispersion agree on the sign, and span 0.04 eV. RPBE, without dispersion, has the opposite sign to r²SCAN+rVV10.", "zero_point_term_to_add_eV": {"r²SCAN+rVV10": 0.02}}, {"quantity": "desorption energy of what leaves", "definition": "The energy of the products apart less that of the path's end. It includes the surface's relaxation afterwards, and no barrier to it was searched for. The path's end may not be the adsorbed product's lowest form.", "eV": {"r²SCAN+rVV10": 5.75, "rev-vdW-DF2": 5.48, "RPBE": 4.17}, "agreement": "The slab's 2 methods with dispersion agree on the sign, and span 0.27 eV, or 5% of r²SCAN+rVV10's value. RPBE, without dispersion, has the same sign as r²SCAN+rVV10.", "zero_point_term_to_add_eV": {"r²SCAN+rVV10": -0.06}}], "rate_constants": {"about": "log₁₀ of rates in s⁻¹ over one saddle at one site, by harmonic transition-state theory. Each takes its method's energies, and r²SCAN+rVV10's quantum vibrations of the atoms that the zero-point terms cover, with those under 50 cm⁻¹ raised to that. The spread is that of the methods with dispersion. It isn't the whole error, since tunnelling, other paths, anharmonic motion and the other atoms' entropy are left out. None is given where a barrier is too low for the theory, or from a molecule that the method binds by under 3kT. They haven't been checked against measurements, and aren't rates of growth or etching.", "tables": [{"of": "From the surface before the step over saddle 7. The products lie above this saddle, so the whole step can be far slower. In RPBE another of the path's rises is larger, so there the step can be slower than this.", "rates": [{"celsius": 25, "log10_per_second": {"r²SCAN+rVV10": 0.1, "rev-vdW-DF2": 0.1, "RPBE": 4.6}, "spread_in_decades": 0.0}, {"celsius": 250, "log10_per_second": {"r²SCAN+rVV10": 5.7, "rev-vdW-DF2": 5.7, "RPBE": 8.2}, "spread_in_decades": 0.0}, {"celsius": 600, "log10_per_second": {"r²SCAN+rVV10": 8.6, "rev-vdW-DF2": 8.6, "RPBE": 10.1}, "spread_in_decades": 0.0}]}, {"of": "Backwards from the path's end over saddle 7. In RPBE another of the path's rises is larger, so there the step can be slower than this.", "rates": [{"celsius": 25, "log10_per_second": {"r²SCAN+rVV10": 1.9, "rev-vdW-DF2": 2.6, "RPBE": 3.4}, "spread_in_decades": 0.7}, {"celsius": 250, "log10_per_second": {"r²SCAN+rVV10": 6.8, "rev-vdW-DF2": 7.1, "RPBE": 7.6}, "spread_in_decades": 0.3}, {"celsius": 600, "log10_per_second": {"r²SCAN+rVV10": 9.3, "rev-vdW-DF2": 9.5, "RPBE": 9.8}, "spread_in_decades": 0.2}]}]}, "notes": ["Where two minima follow each other on the path, the saddle between them wasn't located. They can differ in conformation or in bonding.", "In the surface after the step the other adsorbed F atoms are in the lowest arrangement that was relaxed for this record, so the energies to the gas include their rearranging.", "A separate search found no form of the adsorbed product that lies more than 0.05 eV below the path's end in r²SCAN+rVV10."], "states": {"about": "All of these are r²SCAN+rVV10's, unless a key names another method. An atom's number is its place in the cell, and a bonded neighbour is any atom within about 1.3 times the sum of the covalent radii, which at a saddle can be a mere contact. Energies count from the surface before the step, with any arriving gas far away. An imaginary wavenumber is from DFT's curvature along a direction that the optimiser's model gave, so its size is a lower limit. Atoms' moments are Hirshfeld's. Where a molecule has no bound empty level, its LUMO is a state of its box. A d band's centre is taken from 10 eV below the Fermi level to 5 eV above. The dipole is the whole cell's, and is positive where its positive end is on top.", "in_order": [{"state": "the surface before the step", "is": "a minimum", "energy_eV": 0.0, "lengths_Å": {"W65–F68": 5.66, "W57–F68": 3.88, "W61–F68": 5.94, "W62–F68": 4.4}, "bonded_neighbours_Å": {"W57": "10 W at 2.66 to 3.12", "W61": "F67 2.31, 11 W at 2.70 to 3.21", "W62": "F69 2.12, 10 W at 2.65 to 3.35", "W65": "F66 1.95, F67 1.95, W64 2.51, W49 2.51, W52 2.89, W61 2.89", "F68": "W54 2.11, W58 2.13"}, "bader_charges_e": {"W57": 0.01, "W61": 0.29, "W62": 0.24, "W65": 0.72, "F68": -0.73}, "work_function_eV": 4.77, "d_band_centres_from_the_fermi_level_eV": {"W57": -0.26, "W61": -0.4, "W62": -0.34, "W65": -0.36}, "dipole_e_Å": 0.19}, {"state": "the path's start", "is": "a minimum", "energy_eV": 0.0, "lengths_Å": {"W65–F68": 5.66, "W57–F68": 3.88, "W61–F68": 5.94, "W62–F68": 4.4}}, {"state": "saddle 1", "is": "a saddle", "energy_eV": 0.27, "lengths_Å": {"W65–F68": 6.11, "W57–F68": 3.65, "W61–F68": 5.45, "W62–F68": 3.93}, "angles_deg": {"W57–F68–W65": 84, "W61–F68–W65": 108, "W62–F68–W65": 132}, "imaginary_wavenumber_per_cm": 117, "bonded_neighbours_Å": {"W57": "10 W at 2.65 to 3.11", "W61": "F67 2.31, 11 W at 2.69 to 3.22", "W62": "F69 2.13, 10 W at 2.63 to 3.34", "W65": "F67 1.95, F66 1.95, W49 2.51, W64 2.51, W52 2.90, W61 2.90", "F68": "W58 1.94"}, "bader_charges_e": {"W57": 0.0, "W61": 0.29, "W62": 0.24, "W65": 0.72, "F68": -0.69}, "work_function_eV": 4.81, "dipole_e_Å": 0.18, "other_bonds_since_the_reactants": "W54–F70 formed, and W54–F68 parted"}, {"state": "intermediate 1", "is": "a minimum", "energy_eV": 0.18, "lengths_Å": {"W65–F68": 6.64, "W57–F68": 3.63, "W61–F68": 5.12, "W62–F68": 3.57}, "other_bonds_since_the_reactants": "W54–F70 formed, and W54–F68 parted"}, {"state": "saddle 2", "is": "a saddle", "energy_eV": 0.5, "lengths_Å": {"W65–F68": 6.67, "W57–F68": 3.53, "W61–F68": 4.95, "W62–F68": 3.44}, "angles_deg": {"W57–F68–W65": 129, "W61–F68–W65": 108, "W62–F68–W65": 78}, "imaginary_wavenumber_per_cm": 85, "bonded_neighbours_Å": {"W57": "10 W at 2.64 to 3.14", "W61": "F67 2.32, 11 W at 2.69 to 3.18", "W62": "F69 2.13, 10 W at 2.65 to 3.31", "W65": "F66 1.95, F67 1.95, W64 2.51, W49 2.51, W61 2.90, W52 2.90", "F68": "W58 1.89"}, "bader_charges_e": {"W57": -0.01, "W61": 0.3, "W62": 0.26, "W65": 0.74, "F68": -0.66}, "work_function_eV": 4.89, "dipole_e_Å": 0.12, "other_bonds_since_the_reactants": "W54–F70 formed, and W54–F68 and W59–F70 parted"}, {"state": "intermediate 2", "is": "a minimum", "energy_eV": 0.48, "lengths_Å": {"W65–F68": 6.66, "W57–F68": 3.5, "W61–F68": 4.9, "W62–F68": 3.41}, "other_bonds_since_the_reactants": "W50–F70 and W54–F70 formed, and W54–F68 and W59–F70 parted"}, {"state": "saddle 3", "is": "a saddle", "energy_eV": 0.51, "lengths_Å": {"W65–F68": 6.18, "W57–F68": 3.25, "W61–F68": 4.42, "W62–F68": 2.97}, "angles_deg": {"W57–F68–W65": 56, "W61–F68–W65": 25, "W62–F68–W65": 54}, "imaginary_wavenumber_per_cm": 97, "bonded_neighbours_Å": {"W57": "10 W at 2.62 to 3.16", "W61": "F67 2.33, 11 W at 2.69 to 3.18", "W62": "F69 2.12, 10 W at 2.69 to 3.32", "W65": "F66 1.95, F67 1.95, W64 2.51, W49 2.51, W52 2.90, W61 2.90", "F68": "W58 1.92"}, "bader_charges_e": {"W57": 0.01, "W61": 0.31, "W62": 0.3, "W65": 0.74, "F68": -0.68}, "work_function_eV": 4.86, "dipole_e_Å": 0.14, "other_bonds_since_the_reactants": "W50–F70 and W54–F70 formed, and W54–F68 and W59–F70 parted"}, {"state": "intermediate 3", "is": "a minimum", "energy_eV": 0.13, "lengths_Å": {"W65–F68": 5.65, "W57–F68": 3.2, "W61–F68": 3.83, "W62–F68": 2.1}, "other_bonds_since_the_reactants": "W50–F70 and W54–F70 formed, and W54–F68 and W59–F70 parted"}, {"state": "saddle 4", "is": "a saddle", "energy_eV": 0.56, "lengths_Å": {"W65–F68": 5.28, "W57–F68": 2.38, "W61–F68": 3.43, "W62–F68": 2.26}, "angles_deg": {"W57–F68–W65": 72, "W61–F68–W65": 30, "W62–F68–W65": 71}, "imaginary_wavenumber_per_cm": 178, "bonded_neighbours_Å": {"W57": "F68 2.38, 10 W at 2.67 to 3.14", "W61": "F67 2.32, 11 W at 2.69 to 3.17", "W62": "F69 2.12, F68 2.26, 10 W at 2.68 to 3.31", "W65": "F66 1.95, F67 1.95, W64 2.51, W49 2.51, W61 2.88, W52 2.90", "F68": "W58 2.13, W62 2.26, W57 2.38"}, "bader_charges_e": {"W57": 0.11, "W61": 0.33, "W62": 0.45, "W65": 0.72, "F68": -0.73}, "work_function_eV": 4.72, "dipole_e_Å": 0.23, "other_bonds_since_the_reactants": "W50–F70 formed, and W54–F68 and W59–F70 parted"}, {"state": "intermediate 4", "is": "a minimum", "energy_eV": 0.13, "lengths_Å": {"W65–F68": 5.29, "W57–F68": 2.36, "W61–F68": 3.44, "W62–F68": 2.32}, "other_bonds_since_the_reactants": "W51–F70 formed, and W54–F68 and W59–F70 parted"}, {"state": "saddle 5", "is": "a saddle", "energy_eV": 0.32, "lengths_Å": {"W65–F68": 5.23, "W57–F68": 1.95, "W61–F68": 3.6, "W62–F68": 3.36}, "angles_deg": {"W57–F68–W65": 73, "W61–F68–W65": 32, "W62–F68–W65": 68}, "imaginary_wavenumber_per_cm": 124, "bonded_neighbours_Å": {"W57": "F68 1.95, 10 W at 2.71 to 3.19", "W61": "F67 2.27, 11 W at 2.69 to 3.18", "W62": "F69 2.14, 10 W at 2.65 to 3.31", "W65": "F66 1.95, F67 1.96, W64 2.51, W49 2.51, W61 2.88, W52 2.91", "F68": "W57 1.95"}, "bader_charges_e": {"W57": 0.46, "W61": 0.32, "W62": 0.23, "W65": 0.71, "F68": -0.7}, "work_function_eV": 4.89, "dipole_e_Å": 0.12, "other_bonds_since_the_reactants": "W51–F70 formed, and W54–F68, W58–F68 and W59–F70 parted"}, {"state": "intermediate 5", "is": "a minimum", "energy_eV": 0.17, "lengths_Å": {"W65–F68": 4.7, "W57–F68": 1.88, "W61–F68": 3.4, "W62–F68": 3.74}, "other_bonds_since_the_reactants": "W51–F70 formed, and W54–F68, W58–F68 and W59–F70 parted"}, {"state": "saddle 6", "is": "a saddle", "energy_eV": 0.38, "lengths_Å": {"W65–F68": 4.05, "W57–F68": 1.94, "W61–F68": 2.71, "W62–F68": 3.43}, "angles_deg": {"W57–F68–W65": 115, "W61–F68–W65": 49, "W62–F68–W65": 88}, "imaginary_wavenumber_per_cm": 122, "bonded_neighbours_Å": {"W57": "F68 1.94, 10 W at 2.72 to 3.20", "W61": "11 W at 2.64 to 3.18", "W62": "F69 2.13, 10 W at 2.66 to 3.32", "W65": "F67 1.86, F66 1.95, W49 2.54, W64 2.54, W52 2.89, W61 3.04", "F68": "W57 1.94"}, "bader_charges_e": {"W57": 0.47, "W61": 0.22, "W62": 0.23, "W65": 0.87, "F68": -0.69}, "work_function_eV": 5.08, "dipole_e_Å": 0.0, "other_bonds_since_the_reactants": "W51–F70 formed, and W54–F68, W58–F68, W59–F70 and W61–F67 parted"}, {"state": "intermediate 6", "is": "a minimum", "energy_eV": 0.23, "lengths_Å": {"W65–F68": 3.67, "W57–F68": 2.09, "W61–F68": 2.15, "W62–F68": 3.08}, "other_bonds_since_the_reactants": "W51–F70 formed, and W54–F68, W58–F68, W59–F70 and W61–F67 parted"}, {"state": "intermediate 7", "is": "a minimum", "energy_eV": 0.26, "lengths_Å": {"W65–F68": 3.81, "W57–F68": 2.19, "W61–F68": 2.13, "W62–F68": 2.52}, "other_bonds_since_the_reactants": "W51–F70 formed, and W54–F68, W58–F68, W59–F70 and W61–F67 parted"}, {"state": "saddle 7", "is": "a saddle", "energy_eV": 0.75, "lengths_Å": {"W65–F68": 2.9, "W57–F68": 3.14, "W61–F68": 1.93, "W62–F68": 3.09}, "angles_deg": {"W57–F68–W65": 126, "W61–F68–W65": 76, "W62–F68–W65": 126}, "imaginary_wavenumber_per_cm": 127, "bonded_neighbours_Å": {"W57": "10 W at 2.66 to 3.13", "W61": "F68 1.93, 11 W at 2.69 to 3.21", "W62": "F69 2.13, 10 W at 2.64 to 3.35", "W65": "F67 1.87, F66 1.93, W49 2.55, W64 2.57, W52 2.86, W61 3.06", "F68": "W61 1.93"}, "bader_charges_e": {"W57": 0.03, "W61": 0.56, "W62": 0.25, "W65": 1.03, "F68": -0.68}, "work_function_eV": 5.41, "dipole_e_Å": -0.21, "other_bonds_since_the_reactants": "W51–F70 formed, and W54–F68, W58–F68, W59–F70 and W61–F67 parted"}, {"state": "the path's end", "is": "a minimum", "energy_eV": 0.09, "lengths_Å": {"W65–F68": 2.01, "W57–F68": 3.7, "W61–F68": 2.13, "W62–F68": 3.61}, "bonded_neighbours_Å": {"W57": "10 W at 2.66 to 3.12", "W61": "F68 2.13, 11 W at 2.72 to 3.20", "W62": "F69 2.11, 10 W at 2.66 to 3.36", "W65": "F67 1.90, F66 2.01, F68 2.01, W49 2.56, W64 2.58, W52 2.88, W61 2.89", "F68": "W65 2.01, W61 2.13"}, "bader_charges_e": {"W57": 0.01, "W61": 0.37, "W62": 0.24, "W65": 1.25, "F68": -0.7}, "work_function_eV": 5.73, "dipole_e_Å": -0.41, "other_bonds_since_the_reactants": "W51–F70 formed, and W54–F68, W58–F68, W59–F70 and W61–F67 parted"}, {"state": "the surface after the step", "is": "a minimum", "bonded_neighbours_Å": {"W57": "10 W at 2.62 to 3.12", "W61": "10 W at 2.62 to 3.12", "W62": "F69 2.16, 10 W at 2.70 to 3.23"}, "bader_charges_e": {"W57": -0.02, "W61": -0.02, "W62": 0.23}, "work_function_eV": 5.1, "dipole_e_Å": -0.01}, {"state": "the leaving gas", "is": "a molecule of WF₃", "lengths_Å": {"W65–F68": 1.86}, "bonded_neighbours_Å": {"W65": "F67 1.86, F68 1.86, F66 1.86", "F68": "W65 1.86"}, "bader_charges_e": {"W65": 1.96, "F68": -0.65}, "moments_muB": {"molecule": 3.0, "W65": 2.7}, "homo_lumo_gap_eV": {"r²SCAN+rVV10": 2.17}}]}, "structures": {"about": "Positions in Å of the reacting groups and the atoms that hold them, with the vacuum along +z. The minima and saddles are r²SCAN+rVV10's. The slab is periodic in its plane, so two bonded atoms may be printed a cell apart.", "the path's start": "W49 3.64 5.20 12.63; W52 4.60 2.64 12.70; W54 5.40 7.68 12.65; W57 -1.86 5.16 12.62; W58 -2.71 7.67 12.69; W61 0.88 5.11 12.70; W62 -0.06 7.67 12.68; W64 1.83 2.55 12.63; W65 2.74 3.87 14.55; F66 4.29 2.77 14.99; F67 1.19 4.97 14.99; F68 -4.18 7.82 14.24", "saddle 1": "W49 3.64 5.19 12.64; W52 4.60 2.64 12.70; W54 5.41 7.69 12.66; W57 -1.85 5.13 12.61; W58 -2.69 7.66 12.78; W61 0.88 5.10 12.70; W62 -0.06 7.67 12.67; W64 1.83 2.53 12.63; W65 2.73 3.86 14.55; F66 4.28 2.76 14.99; F67 1.18 4.96 14.99; F68 -3.52 7.75 14.53", "saddle 2": "W49 3.63 5.20 12.62; W52 4.59 2.65 12.70; W54 5.49 7.71 12.61; W57 -1.85 5.14 12.61; W58 -2.74 7.74 12.89; W61 0.87 5.10 12.70; W62 -0.03 7.69 12.65; W64 1.82 2.55 12.63; W65 2.73 3.87 14.56; F66 4.28 2.79 15.01; F67 1.17 4.97 15.00; F68 -2.74 7.78 14.78", "saddle 3": "W49 3.63 5.20 12.62; W52 4.59 2.66 12.70; W54 5.52 7.71 12.62; W57 -1.84 5.12 12.60; W58 -2.75 7.75 12.82; W61 0.87 5.11 12.69; W62 0.01 7.68 12.69; W64 1.82 2.56 12.62; W65 2.72 3.88 14.55; F66 4.27 2.79 15.01; F67 1.18 4.98 15.00; F68 -2.21 7.61 14.65", "saddle 4": "W49 3.65 5.20 12.64; W52 4.61 2.63 12.71; W54 5.52 7.71 12.62; W57 -1.81 5.11 12.65; W58 -2.77 7.76 12.66; W61 0.92 5.07 12.68; W62 0.01 7.66 12.71; W64 1.83 2.53 12.63; W65 2.74 3.86 14.55; F66 4.29 2.76 15.01; F67 1.19 4.96 14.98; F68 -1.54 6.92 14.18", "saddle 5": "W49 3.65 5.20 12.61; W52 4.60 2.64 12.70; W54 5.44 7.75 12.60; W57 -1.82 5.15 12.78; W58 -2.74 7.76 12.65; W61 0.88 5.12 12.70; W62 -0.01 7.72 12.64; W64 1.82 2.54 12.63; W65 2.72 3.89 14.54; F66 4.28 2.79 14.99; F67 1.16 5.00 14.95; F68 -2.10 5.91 14.55", "saddle 6": "W49 3.63 5.19 12.65; W52 4.62 2.64 12.68; W54 5.45 7.75 12.61; W57 -1.82 5.17 12.79; W58 -2.70 7.75 12.62; W61 0.91 5.09 12.65; W62 -0.02 7.71 12.64; W64 1.82 2.54 12.66; W65 2.83 3.80 14.62; F66 4.41 2.70 14.93; F67 1.58 4.75 15.62; F68 -1.03 5.03 14.55", "saddle 7": "W49 3.64 5.18 12.67; W52 4.63 2.63 12.66; W54 5.45 7.74 12.61; W57 -1.85 5.16 12.62; W58 -2.72 7.74 12.63; W61 0.89 5.08 12.78; W62 -0.06 7.69 12.65; W64 1.82 2.56 12.67; W65 2.92 3.75 14.66; F66 4.48 2.65 14.90; F67 2.28 4.38 16.30; F68 0.54 5.41 14.65", "the path's end": "W49 3.67 5.21 12.61; W52 4.59 2.66 12.72; W54 5.45 7.75 12.61; W57 -1.83 5.16 12.63; W58 -2.72 7.73 12.64; W61 0.90 5.07 12.73; W62 -0.05 7.67 12.68; W64 1.81 2.52 12.62; W65 2.76 3.88 14.60; F66 4.38 2.72 14.85; F67 2.80 3.94 16.49; F68 1.13 5.03 14.85"}, "notes_on_the_results": {"doubts": ["By intermediate 3, W54–F70 formed too. The equation doesn't show that, and the energies include it.", "By saddle 4, W59–F70 parted too. The equation doesn't show that, and the energies include it."]}, "run_times": ["search for an adatom's site with the learned potential PET-MAD and D3(BJ), 2 runs (71 atoms): 601 to 607 s each on 16 vCPUs (AMD EPYC).", "r²SCAN+rVV10 relaxation, with the learned potential PET-MAD choosing the steps, 13 runs (67 to 71 atoms): 128 to 508 s each on 16 vCPUs (AMD EPYC, AMD EPYC 9755, Intel Xeon, Intel Xeon Platinum 8259CL).", "r²SCAN+rVV10 single point, with a search for lower electronic states, 30 runs (67 to 71 atoms): 524 to 1,434 s each on 16 vCPUs (AMD EPYC, AMD EPYC 9755, Intel Xeon, Intel Xeon Platinum 8488C).", "r²SCAN+rVV10 relaxations of a molecule in the DFT code, from several shapes and spins (4 atoms): 1,194 s on 8 vCPUs (AMD EPYC).", "starts for a second search with the learned potential PET-MAD and D3(BJ), 2 runs (71 atoms): 210 to 405 s each on 8 vCPUs (AMD EPYC, Intel Xeon).", "searches for saddles and their ends with a learned potential, and not DFT, 7 runs (71 atoms): 50 to 139 s each on one shared H100.", "single points on a second search's paths with the learned potential PET-MAD and D3(BJ), 2 runs (71 atoms): 63 to 126 s each on 4 vCPUs (AMD EPYC, Intel Xeon).", "search for the step's paths with the learned potential PET-MAD and D3(BJ), 2 runs (71 atoms): 1,116 to 1,676 s each on 16 vCPUs (AMD EPYC).", "r²SCAN+rVV10 search for saddles and their ends in the DFT code, with the learned potential PET-MAD choosing the steps, 2 runs (71 atoms): 5,123 to 11,676 s each on 16 vCPUs (AMD EPYC 9755, Intel Xeon).", "relaxations with the learned potential PET-MAD and D3(BJ) (67 atoms): 308 s on 8 vCPUs (AMD EPYC).", "r²SCAN+rVV10 relaxation of a molecule in the DFT code, with the learned potential PET-MAD choosing the steps, 3 runs (4 atoms): 128 to 265 s each on 8 vCPUs (AMD EPYC, Intel Xeon).", "r²SCAN+rVV10 single point of a molecule in the DFT code, with a search for lower electronic states, 2 runs (4 atoms): 56 to 57 s each on 8 vCPUs (Intel Xeon).", "rev-vdW-DF2 single point of a molecule in the DFT code, with a search for lower electronic states (4 atoms): 63 s on 8 vCPUs (AMD EPYC).", "RPBE single point of a molecule in the DFT code, with a search for lower electronic states (4 atoms): 32 s on 8 vCPUs (AMD EPYC).", "rev-vdW-DF2 single point, with a search for lower electronic states, 2 runs (71 atoms): 255 to 595 s each on 16 vCPUs (AMD EPYC, AMD EPYC 9755).", "RPBE single point, with a search for lower electronic states, 2 runs (71 atoms): 264 to 524 s each on 16 vCPUs (AMD EPYC, AMD EPYC 9755).", "rev-vdW-DF2 single points on 3 structures in the DFT code, with a search for lower electronic states (71 atoms): 890 s on 16 vCPUs (AMD EPYC).", "RPBE single points on 3 structures in the DFT code, with a search for lower electronic states (71 atoms): 1,130 s on 16 vCPUs (AMD EPYC).", "r²SCAN+rVV10 force constants by finite differences in the DFT code, 7 runs (67 to 71 atoms): 1,085 to 3,249 s each on 16 vCPUs (AMD EPYC, AMD EPYC 9755, Intel Xeon).", "r²SCAN+rVV10 force constants by finite differences in the DFT code (4 atoms): 257 s on 8 vCPUs (AMD EPYC).", "search for paths from an adatom's other sides with the learned potential PET-MAD and D3(BJ) (71 atoms): 1,053 s on 16 vCPUs (AMD EPYC).", "relaxations with a learned potential, and not DFT (71 atoms): 1 s on one shared H100.", "r²SCAN+rVV10 rough relaxation of a proposed saddle across its mode in the DFT code, with the learned potential PET-MAD choosing the steps, 7 runs (71 atoms): 124 to 603 s each on 16 vCPUs (AMD EPYC 9755, Intel Xeon 6975P-C, Intel Xeon Platinum 8259CL).", "r²SCAN+rVV10 rough relaxation of a proposed minimum in the DFT code, with the learned potential PET-MAD choosing the steps, 6 runs (71 atoms): 172 to 248 s each on 16 vCPUs (AMD EPYC 9755, Intel Xeon Platinum 8488C).", "rev-vdW-DF2 single points on 9 structures in the DFT code, with a search for lower electronic states (71 atoms): 5,310 s on 16 vCPUs (AMD EPYC 9755).", "RPBE single points on 9 structures in the DFT code, with a search for lower electronic states (71 atoms): 5,403 s on 16 vCPUs (AMD EPYC 9755)."]}